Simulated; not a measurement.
{"formula": "Sr4IrO6", "space_group": "R-3c", "property": "pair of antisites", "of": {"defect": "Ir and Sr on each other's sites", "charge": 0}, "method": {"name": "r²SCAN supercell, relaxed in a fixed cell", "program": "dft", "known_error": "It wasn't checked against measurement; in seven tests a larger cell changed it by up to 0.34 eV, and may change it by more where the two atoms aren't neighbours or leave their sites."}, "notes": ["Two nearby atoms of unlike elements, from among Ir and Sr, were exchanged in a ferromagnetic supercell of 88 atoms that repeats every 11.9 Å, and all atoms were relaxed in the fixed cell.", "Only the neutral defect was calculated, though in a crystal with a gap a charged one may cost less.", "An element's sites are numbered in the order in which the structure lists them.", "The values leave out spin–orbit coupling.", "The remaining notes are on the crystal's structure and ground state.", "The ground state's two gaps alone don't show whether spin–orbit coupling has inverted the bands.", "The magnetic orders were compared without spin–orbit coupling, which is strong on Ir, and can change which is lowest.", "r²SCAN can choose the wrong magnetic order, or give one to a crystal that really has none."], "caution": "The crystal's structure or ground state is in some doubt; see the notes after the results.", "values": {"energy_to_exchange_two_nearby_atoms_eV": 2.81}, "structure": {"cell": {"a": 9.759, "c": 11.85}, "sites": [["Sr", "6a", 0, 0, 0.25], ["Sr", "18e", 0.3659, 0, 0.25], ["Ir", "6b", 0, 0, 0], ["O", "36f", 0.0269, 0.1846, 0.4008]], "relaxed_in": "r²SCAN", "starting_structure": "a measured one from the Crystallography Open Database"}, "ground_state": {"method": "r²SCAN", "program": "dft", "energy_above_hull_meV_per_atom": 0, "magnetic_order": "ferromagnetic", "kind_of_order_is_decided_in_this_method": false}, "notes_on_the_results": {"notes": ["The cheapest pair is Ir–Sr1 (2.96 Å), whose exchange takes 2.81 eV.", "The mean distance to the atoms that were nearest to each site goes from 2.06 to 2.46 Å with Sr on Ir's site and from 2.46 to 2.03 Å with Ir on Sr1's site. The distances that shorten by 0.4 Å or more, to under 3.6 Å, are 1 Ir–Ir from 2.96 to 2.49 Å, 3 Ir–O from 2.46 to 1.96 Å, 1 Ir–Sr from 3.71 to 3.29 Å, 3 O–Sr from 4.42 to 2.82 Å, 3 O–Sr from 4.83 to 3.47 Å, 3 O–O from 3.24 to 2.77 Å and 9 more, which may include new bonds. Besides, 1 Ir and 3 O move by 0.6 to 1.6 Å.", "The exchanged atoms' moments: Ir +0.0 μB, against +0.5 on its own site. Each is counted in a sphere whose size follows the atom's shortest bond, so part of a change can come from that. It changes the crystal's net moment by −2.00 μB. The crystal's gap in r²SCAN is 0.15 eV, and the swap leaves no level deep in it, and no free electrons or holes.", "A learned potential (PET-OMat) gave DFT its first guess, and found no other low minimum by pushing the atoms around this pair, leaving aside any in which it goes back. Further pairs were relaxed only with that potential, which puts Ir–Sr2 (3.27 Å), Ir–Sr2 (3.24 Å) and another Ir–Sr2 (3.27 Å) higher, though it can misrank them.", "The remaining notes are on the crystal's structure and ground state.", "The magnetic order is undecided, since the lowest states are too close to rank with confidence.", "A distortion to a lower symmetry strains the crystal by up to 0.9% and shifts atoms by up to 0.04 Å, which is averaged out in the structure that is given.", "Without a U, the gap in r²SCAN of a compound with moments on an open d shell can be several times too narrow."]}, "run_times": {"this_property": ["The learned potential PET-OMat, relaxations of a supercell with an antisite pair (88 atoms, 4 defect positions): 69 s on 16 vCPUs (Intel Xeon).", "r²SCAN relaxation in a fixed cell, 2 runs (88 atoms, 8 k-points, spin-polarised): 15 min (6 steps) and 28 min (9 steps) on 16 vCPUs.", "r²SCAN single point, 4 runs (spin-polarised): from 52 s (22 atoms, 144 k-points) to 28 min (88 atoms, 36 k-points) on 16 vCPUs (AMD EPYC), summing to 37 min.", "r²SCAN single point (22 atoms, 32 k-points, spin-polarised): 43 s on 4 vCPUs (AMD EPYC).", "Together these used 22 vCPU-hours.", "Its runs, timed or not, include those on the perfect crystal."]}}